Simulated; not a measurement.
{"formula": "Ba2Ag2Zn3", "space_group": "C2/m", "property": "electric field gradients and quadrupole couplings", "method": {"name": "r²SCAN", "program": "dft", "known_error": "In our tests on 74 crystals, 83 quadrupole couplings of various elements lay typically 10% from the measured ones, and within 25% four times in five, though small ones can be far off."}, "notes": ["The gradients are for atoms at rest. Vzz is the tensor's principal value of largest size. A coupling is the size of eQVzz/h, for the isotope's tabulated quadrupole moment Q (Stone, IAEA, INDC(NDS)-0833, 2021). A site's number counts its element's sites in the structure's order."], "caution": "Some of these results are doubtful; see the notes after them.", "structure": {"cell": {"a": 11.871, "b": 4.634, "c": 7.221, "beta": 105.73}, "sites": [["Ba", "4i", 0.3151, 0, 0.2777], ["Ag", "4i", 0.4194, 0, 0.8105], ["Zn", "2a", 0, 0, 0], ["Zn", "4i", 0.0418, 0, 0.358]], "relaxed_in": "r²SCAN", "starting_structure": "a calculated one from the Alexandria database"}, "values": {"sites": {"Ba": {"Vzz_1e21_V_per_m2": -5.11, "asymmetry": 0.21, "isotope": "137Ba", "quadrupole_coupling_size_MHz": 29.2, "highest_NQR_line_MHz": 14.7}, "Ag": {"Vzz_1e21_V_per_m2": 10.6, "asymmetry": 0.67}, "Zn1": {"Vzz_1e21_V_per_m2": 4.79, "asymmetry": 0.41, "Vzz_axis": "at 89° to its shortest bond (to Zn)", "isotope": "67Zn", "quadrupole_coupling_size_MHz": 14.1, "highest_NQR_line_MHz": 4.11}, "Zn2": {"Vzz_1e21_V_per_m2": -5.64, "asymmetry": 0.95, "Vzz_axis": "at 18° to its shortest bond (to Zn)", "isotope": "67Zn", "quadrupole_coupling_size_MHz": 16.6, "highest_NQR_line_MHz": 4.43}}}, "ground_state": {"method": "r²SCAN", "program": "dft", "energy_above_hull_meV_per_atom": 37, "magnetic_order": "none"}, "notes_on_the_results": {"notes": ["At Ba and Ag, a coarser mesh of k-points may change the gradient by up to a quarter, or by 0.04 × 10²¹ V/m² where it is small.", "Where the asymmetry is near 1, Vzz's sign and axis say little."]}, "run_times": {"this_property": ["r²SCAN single point with electric field gradients, 2 runs (7 atoms): 10 s (972 k-points) and 35 s (2,160 k-points) on 16 vCPUs (AMD EPYC)."]}}